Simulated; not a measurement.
{"formula": "Ni3SnS4", "space_group": "C2", "property": "relaxed structure and formation energy", "method": {"name": "r²SCAN", "program": "dft", "known_error": "On magnetic metals in our tests, it missed measured formation enthalpies by 0.08 eV per atom and volumes by 2% on average. Its competing phases and elements may have used one too. Put on one zero, their energies agreed within 0.13 meV per atom in nine of ten, but about one magnetic run in fifty ended in another state."}, "notes": ["A learned potential took the relaxation's first steps, and DFT finished it. No distortion of lower symmetry was looked for, except any that an order of spins or orbitals brings, so the crystal may be unstable against one.", "The values with spin–orbit coupling rest on a further run, with no atom moved and the spins started along c. All the others leave it out.", "The hull is built from a list of measured and predicted phases of these elements, in the same method. Most of those were relaxed by a learned potential and then loosely by DFT, which in a few left the potential's cell as it was.", "In our tests the cohesive energies of 22 transition metals missed by 0.4 eV per atom on average, and a compound carries its elements' errors in proportion.", "A label such as Ni1 counts that element's sites, in the structure's order.", "Our list of phases has no other structure of this formula, so none was compared."], "caution": "Some of these results are doubtful; see the notes after them.", "structure": {"cell": {"a": 11.624, "b": 5.326, "c": 5.236, "beta": 116.05}, "sites": [["Ni", "2a", 0, 0, 0], ["Ni", "4c", 0.2389, 0.0097, 0.7422], ["Sn", "2b", 0, 0.5023, 0.5], ["S", "4c", 0.135, 0.7664, 0.9124], ["S", "4c", 0.1358, 0.2397, 0.3514]], "relaxed_in": "r²SCAN", "before_relaxation": {"source": "a calculated one from the Open Quantum Materials Database", "space_group": "I-42m", "cell": {"a": 5.285, "c": 10.406}, "sites": [["Ni", "2a", 0, 0, 0], ["Ni", "4d", 0, 0.5, 0.25], ["Sn", "2b", 0, 0, 0.5], ["S", "8i", 0.2219, 0.2219, 0.1392]]}}, "values": {"formation_energy_eV_per_atom": -0.394, "energy_above_hull_meV_per_atom": 92, "cohesive_energy_eV_per_atom": 4.02, "band_gap_eV": 0.0, "states_at_fermi_level_per_eV_per_atom": 0.19, "unenhanced_sommerfeld_coefficient_mJ_per_K2_per_mol_of_atoms": 0.44, "density_g_per_cm3": 4.82, "volume_Å3_per_atom": 18.2, "magnetic_order": "antiferromagnetic", "kind_of_order_is_decided_in_this_method": false, "net_moment_μB_per_formula_unit": 0.0, "formation_energy_with_spin_orbit_eV_per_atom": -0.393, "band_gap_with_spin_orbit_eV": 0.0, "states_at_fermi_level_with_spin_orbit_per_eV_per_atom": 0.2, "dimensions_of_bonding": 3, "is_polar": true, "nearest_neighbours_Å": {"Ni–S": 2.2, "Sn–S": 2.48}, "neighbours": {"Ni1": "4 S (2 at 2.20 and 2 at 2.23 Å) [NiS₄ tetrahedron, angles 101 to 118°]", "Ni2": "4 S (1 at 2.21, 2 at 2.23 and 1 at 2.25 Å) [NiS₄ tetrahedron, angles 104 to 122°]", "Sn": "4 S at 2.48 Å [SnS₄ tetrahedron]", "S1": "3 Ni (1 at 2.20, 1 at 2.21 and 1 at 2.23 Å) and 1 Sn at 2.48 Å", "S2": "3 Ni (2 at 2.23 and 1 at 2.25 Å) and 1 Sn at 2.48 Å"}, "shortest_distances_of_other_pairs_Å": {"Ni–Ni": 3.58, "Ni–Sn": 3.62}, "lowest_mixture_of_other_formulas": [{"formula": "NiS", "space_group": "P6_3/mmc", "share_of_atoms": 0.75, "formation_energy_eV_per_atom": -0.486}, {"formula": "SnS", "space_group": "Pnma", "share_of_atoms": 0.25, "formation_energy_eV_per_atom": -0.488, "structure_is_from": "the Materials Project"}], "energy_above_that_mixture_meV_per_atom": 92}, "notes_on_the_results": {"notes": ["The states at the Fermi level are averaged over about 0.1 eV. Its bands overlap so little that this average may be what gives it most of them, so they and the Sommerfeld coefficient are only rough.", "The crystal's relaxation began in space group I-42m with 8 atoms in the primitive cell, and didn't keep that symmetry.", "Through its 4 S, each Ni shares corners with 8 Ni (Ni–S–Ni 109 to 119°) and 4 Sn. Through its 4 S, Sn shares corners with 12 Ni.", "The formation energy is relative to ferromagnetic fcc Ni, grey Sn and orthorhombic S₈.", "The magnetic order is undecided, since the lowest states are too close to rank with confidence. DFT often gives a metal weak moments that the real one lacks, so this one's may not be real.", "Any gap is under 0.05 eV, as the valence and conduction bands touch or nearly do. They are at most 0.01 eV apart.", "With spin–orbit coupling it has no gap, as the valence and conduction bands touch. Without it there is none, as they touch.", "Its bands, in r²SCAN, touch or overlap only slightly, and that functional can close a real gap."]}, "run_times": {"relaxation_and_ground_state": ["The learned potential PET-OMat, first guess at the structure, which DFT may not use (8 atoms): 10 s on 4 vCPUs (AMD EPYC).", "r²SCAN single point, 11 runs (8 atoms): from 11 s (392 k-points, light settings) to 65 s (400 k-points, spin-polarised, light settings) on 4 vCPUs (AMD EPYC), summing to 5.0 min.", "r²SCAN single point, 9 runs: from 19 s (16 atoms, 256 k-points, light settings) to 47 s (16 atoms, 300 k-points, spin-polarised) on 16 vCPUs (AMD EPYC), summing to 4.5 min.", "r²SCAN relaxation (8 atoms, 245 k-points, 5 steps): 16 s on 4 vCPUs (AMD EPYC).", "r²SCAN relaxation, 5 runs (spin-polarised): from 20 s (8 atoms, 600 k-points, 4 steps) to 58 s (16 atoms, 144 k-points, 10 steps) on 16 vCPUs, summing to 2.9 min.", "r²SCAN single point (16 atoms, 256 k-points, spin-polarised, light settings): 2.0 min on 16 vCPUs (AMD EPYC).", "r²SCAN single point with band energies, 3 runs (16 atoms, 300 k-points, spin-polarised): from 47 s (bands at 27 k-points) to 1.9 min (bands at 238 k-points) on 16 vCPUs (AMD EPYC), summing to 3.6 min.", "r²SCAN single point with density of states (16 atoms, 64 k-points, 512-point k-mesh for the density of states, spin-polarised): 72 s on 16 vCPUs (Intel Xeon).", "r²SCAN+SOC single point with density of states (16 atoms, 64 k-points, 512-point k-mesh for the density of states): 7.0 min on 16 vCPUs (Intel Xeon).", "r²SCAN+SOC single point with band energies (16 atoms, 64 k-points, bands at 13 k-points): 2.9 min on 16 vCPUs (AMD EPYC).", "Together these used 6.8 vCPU-hours."]}}